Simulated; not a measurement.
{"formula": "Cr2B", "space_group": "Fddd", "property": "altermagnetism and spin splitting", "method": {"name": "r²SCAN", "program": "The DFT code and BoltzTraP2 26.3.1", "known_error": "Its classing of a given order agreed with a second analysis for all 137 antiferromagnets in our tests, and r²SCAN overstated the largest splitting by 40% in the one metal that we set against photoemission (Yang et al., arXiv:2405.12575)."}, "notes": ["A mean splitting is over a k-mesh with points where symmetry allows no splitting, which in our tests made it typically 5% too low, and can hide most of a small one.", "The search can miss an order that alternates from cell to cell, which would be no altermagnet. In our tests on 166 altermagnets that such a search had put below all other sorts of order, a missed one cut that lead by over 25% in a quarter of them, and lay below the altermagnet in two.", "The remaining notes are on the crystal's structure and ground state.", "r²SCAN puts the magnetic metals Cr, Fe and Co too low in energy beside many of their compounds, so one that has been made can seem unstable, most of all where that element is among its competing phases.", "r²SCAN can give a metal moments that are too large, or that the real one lacks, and can choose the wrong order."], "caution": "The crystal's structure or ground state is in some doubt; see the notes after the results.", "structure": {"origin_choice": 2, "cell": {"a": 4.228, "b": 7.338, "c": 14.582}, "sites": [["Cr", "16f", 0.125, 0.2908, 0.125], ["Cr", "16g", 0.125, 0.125, 0.5412], ["B", "16g", 0.125, 0.125, 0.2505]], "relaxed_in": "r²SCAN", "starting_structure": "a calculated one from the Materials Project"}, "values": {"is_altermagnet": true, "largest_spin_moment_within_a_sphere_μB": 1.15, "wave_type": "d", "mean_splitting_in_the_top_1_eV_of_filled_states_eV": 0.044, "mean_splitting_in_the_bottom_1_eV_of_empty_states_eV": 0.066, "largest_splitting_in_those_filled_states_eV": 0.293, "largest_spin_polarisation_of_a_current_percent": 37, "is_clearly_below_other_sorts_of_order": null, "best_other_order_less_best_altermagnet_meV_per_magnetic_atom": 11}, "ground_state": {"method": "r²SCAN", "program": "dft", "energy_above_hull_meV_per_atom": 58, "magnetic_order": "antiferromagnetic"}, "notes_on_the_results": {"notes": ["In the calculated order, spins are opposed in all of the Cr1–Cr1 pairs at 2.43 Å and in all of the Cr2–Cr2 pairs at 2.44 Å. An element's sites are numbered as they come in the structure. The real crystal's pattern can be another.", "It is an altermagnet, of d-wave type. No translation or inversion takes one spin's atoms to the other's, but a twofold rotation does. So the two spins' bands are split, with a sign that changes across two surfaces through Γ. Of the orders that were searched, the best that isn't an altermagnet lies 11 meV per Cr higher.", "The splittings leave out spin–orbit coupling, and are between each band and the same band of the other spin at its k-point. The largest splitting found in the top 1 eV of the filled states is 0.29 eV, between −0.84 and −0.54 eV from the Fermi level, at the zone-boundary point k = (0.5, 0.5, 0.5). Bands are paired in order of energy, which understates a splitting where they cross. By BoltzTraP2, at 300 K and with one relaxation time for both spins, a current is polarised by up to 37%, one way roughly along [3 0 1] and the other way roughly along [3 0 −1]. Here k is in the reciprocal axes of the conventional cell.", "The remaining notes are on the crystal's structure and ground state.", "In its magnetic order, a distortion shifts atoms by up to 0.02 Å, which is averaged out in the structure that is given."]}, "run_times": {"this_property": ["BoltzTraP2, band interpolation and Boltzmann transport for one spin (12 atoms, 8 bands, 504 irreducible k-points): 5 s on 16 vCPUs (AMD EPYC)."]}}